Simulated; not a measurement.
{"material": "amorphous SiO₂/largely crystalline HfO₂ with an oxide layer of Y, at 10.9×10¹⁴ cations/cm²", "family": "thinner and thicker dipole layers between amorphous silica and largely crystalline hafnia", "design": {"dopant": "Y", "codopant": null, "share": 50, "cations": 12}, "added_cations_1e14_per_cm2": {"Y": 10.88}, "method": "Learned potentials made this structure. NEP89 quenched the two films, and PET-MAD relaxed them, and then, with every mass set to 25 u, melted the middle of the stack at 5000 K, held it at 3200 K for 4.5 ps, cooled it to 1400 K in 9 ps and then to 100 K, and relaxed it. r²SCAN at 500 eV (PAW, Γ point, dipole correction) then relaxed it for up to 12 steps, towards 0.12 eV/Å. Atoms tagged 0 stayed where the potentials put them, and those tagged 2 moved as one body. The undoped stacks' and crystalline oxides' values were calculated beforehand in the DFT code, with the same PAW files. A threshold shift is the vacuum step of a blank, which is the same stack with a layer of HfO₂, less this stack's. The blank's layer has as many cations as this one. What HSE06 adds to the blank is taken from a blank with eight. No cell was tested for whether bonds still join the silica to the hafnia.", "check_against_measurements": "At this dose the method failed its check. With La, Al and Y, mean shifts from the blank were 0.37 V off, where predicting no shift gives 0.29, though the three came out in the measured order. From the stack with no layer, which wasn't the check's zero, they were 0.20 V off. The measured values were interpolated or scaled from other doses, and the other elements and quantities are unchecked at this one. Measured with Y alone, in other stacks: −0.14 V for 0.1 nm of its oxide, and −0.22 V for 0.7 nm (Zheng et al., IEEE Transactions on Electron Devices, 2022).", "limits": "There is no silicon channel, gate metal or fixed charge, and the layer was put at the interface by hand. The potentials have no explicit long-range electrostatics. PET-MAD's energies favour large dipoles more than r²SCAN's do, so it probably exaggerates differences between layers. The slab's free faces can set its gap. The melt's height is fixed by an assumed volume for each oxide, which the added thickness mostly repeats.", "note": "This is one small glass. Its step scatters from glass to glass by 0.6 to 1.2 V, depending on the layer, so only the mean of many is a prediction. A state's shares are as the DFT code divides it among the atoms, and another division would give other shares.", "zero_of_the_shifts": "The blank only adds HfO₂ to HfO₂, which should shift nothing, yet its vacuum step lies 0.41 ± 0.05 V from that of the stack with no layer, for an unknown cause. So the zero of these shifts is unsure by about that much, and those from the blank were mostly more negative than the measured ones.", "threshold_shift_of_all_cells_V": {"mean": -0.667, "standard_error": 0.079, "cells": 128, "mean_from_the_stack_with_no_layer": -0.257}, "r2SCAN": {"vacuum_step_hafnia_less_silica_eV": -0.743, "slab_gap_eV": 4.053, "highest_filled_state_shares": {"Si": 0.0, "O": 0.95, "Hf": 0.02, "Y": 0.03}, "lowest_empty_state_shares": {"Si": 0.02, "O": 0.58, "Hf": 0.21, "Y": 0.19}, "threshold_shift_V": -1.109, "largest_force_left_eV_per_angstrom": 0.08, "dopants": {"Y": {"effective_coordination_number": 5.05, "oxygen_bond_angstrom": 2.251, "share_of_its_oxygens_on_Si": 0.3, "share_of_its_oxygens_on_Hf": 0.54}}, "Si_O_Si_bridges": 44, "oxygens_on_one_Si": 8, "O_O_bonds": 0}, "structure_from_the_learned_potentials": {"cell_angstrom": [10.5, 10.5, 31.0], "elements": "Si O O O O O O Si O Si O O Si O Si Si O O O O O O O Si O Si Si Si O Si O O Si O Si O O O Si Si O O O O O O Si Si O O O O O O Si Si O O O O O Si Si O O O O Si O Si O Si Hf O O Hf O O Hf Hf Hf O O Hf O O Hf O O O O O O Hf Hf O O Hf O O O O O O O O Hf O O Hf O O Hf Hf O O Hf O O O O O O Hf O Hf O O O Hf O O O Hf Hf Hf Hf O O O O O Hf Hf O Y O Y O Y Y O Y O O O Y O Y O O O O Y O Y O O O O Y Y Y O", "tags": "111010101010111010011001010101100011111010010110000111001101001101000001211112221112221121212212111211121112221221221211222121111212212121212222111111111111111111111111111111", "positions_angstrom": [[7.434, 4.462, 12.255], [2.699, 10.277, 11.381], [3.104, 5.793, 15.427], [4.388, 4.452, 6.324], [0.372, 9.021, 11.868], [7.135, 4.186, 6.257], [2.441, 2.314, 12.094], [8.097, 5.47, 6.632], [6.652, 3.02, 12.429], [2.338, 1.19, 6.068], [6.467, 1.633, 10.008], [5.652, 2.505, 7.701], [5.814, 7.65, 9.888], [7.183, 6.798, 9.92], [10.244, 5.192, 12.668], [0.326, 8.301, 8.693], [8.323, 8.538, 12.101], [5.387, 7.601, 8.302], [7.51, 8.94, 7.235], [7.29, 0.506, 12.188], [4.724, 6.966, 10.838], [2.685, 3.723, 8.036], [7.8, 0.941, 7.826], [0.893, 2.599, 11.488], [9.202, 10.196, 5.68], [6.326, 1.686, 11.6], [0.176, 9.542, 6.011], [3.784, 7.29, 15.098], [9.549, 5.746, 5.932], [3.37, 1.241, 11.28], [9.909, 6.508, 11.795], [5.148, 8.707, 6.04], [6.307, 1.23, 8.473], [0.181, 9.492, 7.625], [1.858, 8.909, 11.187], [0.772, 4.191, 11.883], [9.592, 8.19, 9.745], [2.518, 7.645, 11.906], [7.334, 5.3, 9.336], [5.132, 10.328, 6.296], [3.464, 5.158, 12.367], [1.743, 5.409, 6.096], [5.978, 4.854, 8.538], [0.58, 5.524, 14.01], [0.517, 6.892, 7.903], [3.48, 1.771, 9.746], [3.813, 6.686, 12.157], [0.481, 6.482, 6.329], [0.49, 7.967, 5.543], [2.345, 2.781, 5.611], [3.814, 0.568, 5.751], [4.811, 1.248, 12.003], [1.646, 8.622, 9.601], [10.419, 1.688, 12.329], [2.765, 4.144, 6.466], [6.256, 7.944, 6.971], [7.691, 4.425, 10.634], [6.187, 9.092, 10.61], [8.501, 5.274, 8.208], [6.745, 5.705, 12.954], [6.557, 0.323, 5.633], [7.849, 10.387, 6.564], [6.947, 9.396, 12.026], [8.193, 9.345, 15.381], [1.267, 0.123, 5.439], [1.026, 2.482, 9.854], [5.297, 0.058, 7.922], [2.272, 2.344, 8.782], [1.971, 1.234, 7.652], [5.749, 4.013, 7.147], [7.004, 6.656, 6.352], [9.665, 8.047, 11.362], [9.947, 2.187, 25.126], [4.326, 9.351, 19.746], [3.515, 7.577, 18.026], [0.639, 5.745, 21.494], [9.928, 7.328, 21.216], [3.549, 3.936, 25.553], [2.106, 7.435, 24.031], [4.697, 5.684, 25.119], [3.076, 3.948, 20.07], [0.024, 7.989, 17.192], [4.582, 7.398, 21.434], [9.945, 5.686, 25.134], [5.947, 5.685, 23.534], [5.989, 0.434, 25.5], [0.403, 2.175, 21.388], [1.446, 2.54, 15.124], [8.797, 7.438, 25.561], [4.468, 5.555, 19.611], [8.8, 0.443, 25.561], [1.793, 0.462, 21.728], [8.798, 3.935, 25.556], [4.695, 9.182, 25.124], [0.434, 9.167, 21.298], [0.696, 9.18, 23.549], [4.531, 3.961, 21.584], [9.025, 9.466, 17.23], [2.788, 8.489, 15.414], [0.74, 3.938, 25.499], [7.044, 7.447, 21.883], [0.155, 0.241, 16.562], [7.075, 3.874, 21.881], [3.224, 9.183, 23.737], [1.789, 9.098, 19.762], [2.641, 0.609, 18.022], [3.144, 7.439, 20.011], [8.476, 2.188, 23.737], [0.74, 0.437, 25.499], [7.362, 7.437, 24.027], [9.803, 0.356, 21.661], [3.548, 7.435, 25.552], [9.947, 9.186, 25.136], [5.788, 5.669, 21.366], [8.475, 9.189, 23.75], [3.221, 5.685, 23.736], [8.3, 0.417, 20.174], [0.703, 2.186, 23.544], [5.734, 3.777, 16.559], [7.054, 0.409, 21.931], [0.695, 5.69, 23.547], [3.227, 2.184, 23.742], [5.989, 3.942, 25.499], [5.553, 2.169, 21.52], [3.549, 0.433, 25.555], [5.612, 9.237, 21.478], [9.86, 4.24, 21.124], [1.831, 3.907, 21.875], [9.487, 2.098, 19.91], [7.363, 0.438, 24.033], [1.885, 7.517, 21.888], [8.474, 5.688, 23.746], [5.988, 7.431, 25.495], [8.171, 3.728, 20.063], [7.36, 3.938, 24.027], [3.038, 0.49, 20.013], [4.695, 2.185, 25.132], [6.84, 9.319, 19.924], [5.949, 2.191, 23.549], [7.234, 5.576, 19.924], [0.739, 7.437, 25.509], [5.95, 9.181, 23.542], [2.111, 3.934, 24.026], [2.112, 0.434, 24.028], [10.263, 4.106, 16.877], [1.284, 2.436, 17.412], [7.762, 3.504, 18.154], [0.04, 6.08, 16.128], [4.463, 0.469, 21.669], [6.989, 7.247, 14.526], [6.011, 2.053, 17.947], [4.415, 7.247, 13.581], [4.373, 5.327, 17.316], [5.227, 7.301, 15.972], [9.556, 9.377, 19.572], [6.884, 2.064, 20.029], [5.583, 8.908, 17.833], [1.69, 2.302, 19.838], [1.862, 9.214, 17.262], [7.599, 8.048, 17.775], [8.913, 4.319, 12.961], [5.607, 0.248, 16.634], [8.329, 1.923, 15.064], [6.809, 0.359, 14.844], [1.884, 5.741, 19.924], [8.181, 7.556, 19.9], [7.933, 0.464, 18.087], [8.484, 5.996, 15.506], [4.333, 2.172, 19.705], [6.234, 9.124, 13.429], [8.092, 3.898, 16.113], [2.379, 4.192, 13.914], [10.319, 1.24, 14.522], [2.877, 3.903, 17.98]]}, "structure_after_r2SCAN": {"cell_angstrom": [10.5, 10.5, 31.0], "elements": "Si O O O O O O Si O Si O O Si O Si Si O O O O O O O Si O Si Si Si O Si O O Si O Si O O O Si Si O O O O O O Si Si O O O O O O Si Si O O O O O Si Si O O O O Si O Si O Si Hf O O Hf O O Hf Hf Hf O O Hf O O Hf O O O O O O Hf Hf O O Hf O O O O O O O O Hf O O Hf O O Hf Hf O O Hf O O O O O O Hf O Hf O O O Hf O O O Hf Hf Hf Hf O O O O O Hf Hf O Y O Y O Y Y O Y O O O Y O Y O O O O Y O Y O O O O Y Y Y O", "tags": "111010101010111010011001010101100011111010010110000111001101001101000001211112221112221121212212111211121112221221221211222121111212212121212222111111111111111111111111111111", "positions_angstrom": [[7.371, 4.397, 12.263], [2.743, 10.087, 11.437], [2.973, 5.638, 15.145], [4.388, 4.452, 6.324], [0.364, 8.884, 11.89], [7.135, 4.186, 6.257], [2.231, 2.112, 12.013], [8.097, 5.47, 6.632], [6.578, 2.955, 12.413], [2.338, 1.19, 6.068], [6.416, 1.577, 10.02], [5.652, 2.505, 7.701], [5.761, 7.545, 9.874], [7.178, 6.774, 9.925], [10.169, 5.065, 12.605], [0.326, 8.301, 8.693], [8.278, 8.508, 12.014], [5.387, 7.601, 8.302], [7.51, 8.94, 7.235], [7.127, 0.386, 12.189], [4.654, 6.708, 10.648], [2.685, 3.723, 8.036], [7.8, 0.941, 7.826], [0.725, 2.469, 11.335], [9.202, 10.196, 5.68], [6.226, 1.62, 11.605], [0.176, 9.542, 6.011], [3.686, 7.11, 14.775], [9.549, 5.746, 5.932], [3.276, 1.106, 11.271], [9.799, 6.403, 11.773], [5.148, 8.707, 6.04], [6.307, 1.23, 8.473], [0.181, 9.492, 7.625], [1.838, 8.768, 11.164], [0.627, 4.044, 11.766], [9.597, 8.14, 9.733], [2.384, 7.356, 11.652], [7.337, 5.276, 9.344], [5.132, 10.328, 6.296], [3.366, 4.874, 12.097], [1.743, 5.409, 6.096], [5.978, 4.854, 8.538], [0.584, 5.35, 13.889], [0.517, 6.892, 7.903], [3.418, 1.684, 9.756], [3.692, 6.41, 11.914], [0.481, 6.482, 6.329], [0.49, 7.967, 5.543], [2.345, 2.781, 5.611], [3.814, 0.568, 5.751], [4.702, 1.229, 12.016], [1.634, 8.68, 9.561], [10.185, 1.507, 12.008], [2.765, 4.144, 6.466], [6.256, 7.944, 6.971], [7.651, 4.386, 10.641], [6.028, 8.974, 10.64], [8.501, 5.274, 8.208], [6.743, 5.632, 13.023], [6.557, 0.323, 5.633], [7.849, 10.387, 6.564], [6.843, 9.253, 12.018], [8.367, 9.325, 14.932], [1.267, 0.123, 5.439], [0.953, 2.468, 9.723], [5.297, 0.058, 7.922], [2.272, 2.344, 8.782], [1.971, 1.234, 7.652], [5.749, 4.013, 7.147], [7.004, 6.656, 6.352], [9.625, 7.957, 11.344], [9.666, 2.003, 24.632], [4.087, 9.133, 19.325], [3.265, 7.386, 17.603], [0.373, 5.558, 20.998], [9.67, 7.132, 20.666], [3.268, 3.752, 25.059], [1.826, 7.25, 23.537], [4.416, 5.5, 24.625], [2.835, 3.765, 19.609], [-0.076, 7.814, 16.883], [4.327, 7.207, 21.004], [9.664, 5.502, 24.641], [5.666, 5.501, 23.04], [5.708, 0.25, 25.006], [0.157, 1.988, 20.904], [1.258, 2.28, 14.745], [8.516, 7.253, 25.068], [4.218, 5.388, 19.191], [8.52, 0.259, 25.067], [1.533, 0.281, 21.276], [8.517, 3.751, 25.062], [4.415, 8.998, 24.631], [0.177, 8.977, 20.813], [0.416, 8.996, 23.056], [4.276, 3.78, 21.128], [8.981, 9.336, 16.869], [2.713, 8.343, 15.031], [0.459, 3.754, 25.005], [6.804, 7.28, 21.363], [0.082, 0.078, 16.274], [6.816, 3.692, 21.387], [2.944, 8.999, 23.243], [1.56, 8.949, 19.31], [2.59, 0.41, 17.59], [2.894, 7.245, 19.579], [8.195, 2.003, 23.243], [0.46, 0.252, 25.006], [7.081, 7.252, 23.534], [9.549, 0.161, 21.165], [3.268, 7.25, 25.058], [9.667, 9.002, 24.643], [5.537, 5.491, 20.89], [8.194, 9.004, 23.256], [2.94, 5.501, 23.242], [8.053, 0.243, 19.683], [0.422, 2.001, 23.05], [5.517, 3.548, 16.062], [6.805, 0.202, 21.425], [0.414, 5.505, 23.054], [2.946, 1.999, 23.249], [5.709, 3.757, 25.006], [5.309, 1.994, 21.034], [3.268, 0.248, 25.062], [5.396, 9.034, 20.987], [9.607, 4.064, 20.629], [1.564, 3.725, 21.381], [9.234, 1.918, 19.45], [7.082, 0.254, 23.539], [1.612, 7.325, 21.394], [8.193, 5.504, 23.253], [5.708, 7.247, 25.002], [7.922, 3.541, 19.59], [7.079, 3.754, 23.534], [2.822, 0.298, 19.597], [4.415, 2.001, 24.638], [6.606, 9.105, 19.38], [5.669, 2.007, 23.055], [6.971, 5.401, 19.424], [0.458, 7.253, 25.015], [5.669, 8.997, 23.049], [1.83, 3.75, 23.533], [1.831, 0.25, 23.535], [10.164, 3.84, 16.652], [1.143, 2.165, 16.986], [7.494, 3.348, 17.695], [0.173, 5.818, 16.025], [4.229, 0.281, 21.199], [7.14, 7.201, 14.66], [5.72, 1.915, 17.486], [4.285, 7.037, 13.278], [4.276, 5.129, 16.92], [5.094, 7.096, 15.696], [9.314, 9.189, 19.089], [6.647, 1.872, 19.542], [5.324, 8.745, 17.412], [1.468, 2.085, 19.374], [1.763, 9.041, 16.852], [7.39, 7.906, 17.107], [8.851, 4.184, 12.959], [5.394, 0.071, 16.273], [8.307, 1.766, 14.755], [6.771, 0.255, 14.644], [1.616, 5.552, 19.418], [7.941, 7.349, 19.349], [7.777, 0.311, 17.587], [8.631, 5.842, 15.377], [4.1, 2.01, 19.269], [6.16, 8.931, 13.417], [8.104, 3.736, 15.724], [2.331, 3.944, 13.711], [10.164, 0.907, 14.15], [2.733, 3.711, 17.528]]}, "run_times": ["melt and quench of 2 cells with the learned potential PET-MAD, 64 runs (174 atoms): 2,222 to 5,512 s each on 4 vCPUs (AMD EPYC, Intel Xeon).", "r²SCAN relaxation, 128 runs (174 atoms): 111 to 937 s each on 16 vCPUs (AMD EPYC, Intel Xeon).", "HSE06 single point, 4 runs (174 atoms): 446 to 554 s each on 16 vCPUs (AMD EPYC)."]}